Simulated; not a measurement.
{"formula": "FeP4O11", "space_group": "P2_1/c", "property": "refractive index and optical absorption", "method": {"name": "r²SCAN+U by independent particles, moved to HSE06's gap, without excitons, local fields, phonons or spin–orbit coupling", "program": "dft", "known_error": "We have no test on magnets, and in our tests on 54 other crystals with direct gaps over 1.2 eV, it missed the refractive index measured below the gap by 3% on average."}, "notes": ["In a magnet one shift for all transitions is crude, and those within an ion's own shell, which colour many such crystals, are missing.", "The onsets share the error of HSE06's gap. In our tests on 44 magnetic insulators of 3d metals, HSE06 missed the measured gap, mostly an edge of absorption, by 0.7 eV on average, and was usually too wide.", "The remaining notes are on the crystal's structure and ground state.", "In our tests on oxides, the gap in r²SCAN with a U missed measured ones by 0.5 eV on average, and was about as often too wide as too narrow.", "r²SCAN+U can choose the wrong magnetic order, or give one to a crystal that really has none."], "caution": "The crystal's structure or ground state is in some doubt; see the notes after the results.", "structure": {"cell": {"a": 8.181, "b": 12.36, "c": 11.261, "beta": 130.8}, "sites": [["Fe", "4e", 0.0082, 0.0288, 0.238], ["P", "4e", 0.0034, 0.7147, 0.8989], ["P", "4e", 0.3405, 0.505, 0.6568], ["P", "4e", 0.3497, 0.1507, 0.6], ["P", "4e", 0.3525, 0.6666, 0.2313], ["O", "4e", 0.0016, 0.6067, 0.8428], ["O", "4e", 0.0346, 0.1856, 0.1866], ["O", "4e", 0.1616, 0.2168, 0.5673], ["O", "4e", 0.2061, 0.5362, 0.6953], ["O", "4e", 0.2296, 0.7336, 0.0762], ["O", "4e", 0.2175, 0.6027, 0.2461], ["O", "4e", 0.2599, 0.0127, 0.9971], ["O", "4e", 0.2918, 0.0801, 0.474], ["O", "4e", 0.4627, 0.0936, 0.7613], ["O", "4e", 0.478, 0.1017, 0.2628], ["O", "4e", 0.4872, 0.7435, 0.8638]], "relaxed_in": "r²SCAN+U (U = 2.5 eV on Fe)", "starting_structure": "a calculated one from the Materials Project"}, "values": {"refractive_index_at_long_wavelengths": 1.58, "electronic_permittivity": 2.5, "refractive_index_at_589_nm": 1.59, "refractive_index_at_589_nm_by_polarisation": {"nearly perpendicular to the bc plane": 1.58, "along b": 1.6, "at 4° from c": 1.6}, "birefringence_at_long_wavelengths": 0.026, "birefringence_at_589_nm": 0.027, "abbe_number": 67, "onset_of_direct_absorption_at_1_per_μm_eV": 6.4, "onset_above_band_gap_eV": 2.45, "onset_of_direct_absorption_at_10_per_μm_eV": 7.59, "direct_absorption_at_589_nm_per_μm": 0, "efficiency_of_an_ideal_solar_cell_0.5_μm_thick_by_direct_absorption_percent": 0.0}, "ground_state": {"method": "r²SCAN+U", "program": "dft", "energy_above_hull_meV_per_atom": 0, "magnetic_order": "antiferromagnetic", "kind_of_order_is_decided_in_this_method": false}, "notes_on_the_results": {"notes": ["Every transition is moved up by 0.61 eV, which makes the least direct gap 3.95 eV, as in HSE06. That is also its band gap.", "The transition across r²SCAN+U's least direct gap, at Γ, is forbidden or nearly so: its Kane energy 2|p|²/m is under 0.01 eV. No transition at that point up to 3.0 eV higher has a mean Kane energy of 1 eV.", "Direct absorption that is under 1 per μm, but can still matter in a thick piece, begins at the least direct gap of 3.95 eV.", "Some polarisation reaches 1 per μm at 6.30 eV, and at 6.45 eV all of them do, a spread of 0.16 eV. The first polarisation lies at 18° from a and the last at 55° from c, 86° apart.", "The remaining notes are on the crystal's structure and ground state.", "The magnetic order is undecided, since the lowest states are too close to rank with confidence."]}, "run_times": {"this_property": ["HSE06 single point with band energies (64 atoms, 8 k-points, bands at 4 k-points, spin-polarised): 4.8 min on 32 vCPUs (Intel Xeon).", "r²SCAN+U single point with independent-particle optics (64 atoms, 48 k-points, 410 bands, k·p interpolation between the k-points, spin-polarised): 12 min on 16 vCPUs (Intel Xeon).", "r²SCAN+U single point with independent-particle optics (64 atoms, 48 k-points, 1 k-point for the optics, 118 empty bands, spin-polarised): 8.4 min on 16 vCPUs (Intel Xeon).", "Together these used 7.9 vCPU-hours."]}}